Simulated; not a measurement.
{"formula": "Sb3O2S2", "space_group": "C2/m", "property": "Mössbauer parameters", "of": {"nucleus": "121Sb"}, "method": {"name": "r²SCAN+rVV10", "program": "dft", "known_error": "In our tests its isomer shifts missed 16 measured ones by 0.5 mm/s on average, and its quadrupole couplings missed 83 measured ones of various elements, three of them Sb's, by 10% in the median."}, "notes": ["The parameters are for atoms at rest. Velocities are for the γ ray of 37.13 keV. The coupling is eQVzz, for the ground level's tabulated quadrupole moment Q of −543 mb (Stone, IAEA, INDC(NDS)-0833, 2021). A site's number counts its element's sites in the structure's order.", "The isomer shift is against InSb, from the density at the nucleus by a straight line that is fitted to the measured shifts of 16 sites. In our tests that line put InSb itself at +0.47 mm/s, and not at zero. How well it ranks similar crystals hasn't been tested.", "Spin–orbit coupling is left out, which can move the gradients at and beside Sb. In our tests it moved some heavy elements' by next to nothing, and Bi's in Bi₂Se₃ by over half.", "Where the asymmetry is near 1, the signs and Vzz's axis say little."], "structure": {"cell": {"a": 12.304, "b": 4.063, "c": 6.143, "beta": 111.66}, "sites": [["Sb", "2a", 0, 0, 0], ["Sb", "4i", 0.1907, 0, 0.7648], ["O", "4i", 0.2802, 0, 0.1192], ["S", "4i", 0.386, 0, 0.7031]], "relaxed_in": "r²SCAN+rVV10", "starting_structure": "a calculated one from the Alexandria database"}, "values": {"sites": {"Sb1": {"isomer_shift_mm_per_s": -6.15, "quadrupole_coupling_mm_per_s": 15.09, "Vzz_1e21_V_per_m2": -34.4, "asymmetry": 0.06, "Vzz_axis": "at 88° to its shortest bond (to S)"}, "Sb2": {"isomer_shift_mm_per_s": -3.87, "quadrupole_coupling_mm_per_s": 8.89, "Vzz_1e21_V_per_m2": -20.3, "asymmetry": 0.84, "Vzz_axis": "at 38° to its shortest bond (to O)"}}, "mean_isomer_shift_mm_per_s": -4.63}, "ground_state": {"method": "r²SCAN+rVV10", "program": "dft", "energy_above_hull_meV_per_atom": 83, "magnetic_order": "none"}, "notes_on_the_results": {"notes": ["By Löwdin's projections, Sb1's valence shell holds 1.88 s and 2.56 p electrons, of which the p orbital along the axis of Vzz holds 1.08 electrons, and the two across it 0.74 each on average; Sb2's valence shell holds 1.71 s and 2.12 p electrons, of which the p orbital along the axis of Vzz holds 0.83 electrons, and the two across it 0.64 each on average. These counts move charge from anions to cations, so they compare only between sites with like neighbours, and to about 0.03 electron. In our tests such counts followed large changes of a gradient, but not always those of about 10%. In a few test crystals an s electron was worth about −19 mm/s of shift, and a p electron +1."]}, "run_times": {"this_property": ["r²SCAN+rVV10 single point with electric field gradients, 2 runs (7 atoms): 21 s (1,536 k-points) and 38 s (2,880 k-points) on 16 vCPUs (Intel Xeon).", "r²SCAN+rVV10 single point (7 atoms, 640 k-points): 6 s on 16 vCPUs (AMD EPYC).", "Together these used 17 vCPU-minutes."]}}